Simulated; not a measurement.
{"formula": "Ag2Ga2SeS3", "space_group": "C2", "property": "point defect", "of": {"defect": "Mg on Ga's site"}, "method": {"name": "r²SCAN supercell at one k-point, searched from several starting structures in PBEsol, corrected for its size, and set against HSE06's band edges", "program": "VASP 6.6.1, with our DFT code for the band edges and the permittivity, and pydefect 0.10.1 for the correction", "known_error": "Twenty-four acceptors' levels were 0.26 eV from measured ones on average, and mostly too deep; formation energies were 0.5 eV off for Schottky and Frenkel pairs, nearly all in halides, and a like calculation of neutral oxygen vacancies was 0.8 eV off."}, "notes": ["Charges from +1 to −1 were calculated, in a supercell of 48 atoms whose images lie 10.6 Å apart. There, at one mean-value k-point, away from Γ, VASP relaxed six defect structures with PBEsol, and then, with r²SCAN, the best at each charge that the defect held. A relaxation stops, often at its first step in the second functional, once it is predicted to gain under 4 meV more in the first or 8 meV in the second, and that gain is counted. One that runs out of steps may have up to 50 meV left. The size correction (after Kumagai and Oba) uses a static permittivity of 9.4 to 9.6 by axis.", "Only the nearest neighbours are listed, so longer bonds may be left out.", "The remaining notes are on the crystal's structure and ground state.", "r²SCAN puts Cu's and Ag's filled d levels too high, so such a compound's gap is typically 0.6 to 1.1 eV too narrow, and can close."], "caution": "Some of these results are doubtful; see the notes after them.", "structure": {"cell": {"a": 11.988, "b": 5.763, "c": 5.877, "beta": 118.54}, "sites": [["Ag", "4c", 0.135, 0, 0.871], ["Ga", "4c", 0.126, 0.4825, 0.3803], ["Se", "2a", 0, 0.7101, 0], ["S", "2b", 0, 0.2732, 0.5], ["S", "4c", 0.249, 0.2322, 0.2919]], "relaxed_in": "r²SCAN", "starting_structure": "a calculated one from the Materials Project"}, "values": {"host_band_gap_eV": 2.03, "stable_charges": [0, -1], "transition_levels": [{"charges": "0/-1", "above_valence_band_eV": 0.08, "below_conduction_band_eV": 1.95, "kind": "shallow acceptor"}], "formation_energy_with_fermi_level_at_valence_band_top_eV": {"0": 1.33, "-1": 1.42}, "formation_energy_with_fermi_level_in_mid_gap_eV": 0.4, "growth_for_these_energies": {"favours_the_defect": "most", "chemical_potentials_from_elements_at_0_K_eV": {"Mg": -3.13, "Ga": -1.9}, "in_equilibrium_with": ["solid AgGaS₂ from the Materials Project", "solid AgSe₂ (structure by analogy)", "solid MgS from the Materials Project", "solid Ag₉GaSe₆ from the Materials Project"]}}, "ground_state": {"method": "r²SCAN", "program": "our DFT code", "energy_above_hull_meV_per_atom": 3, "magnetic_order": "none"}, "notes_on_the_results": {"notes": ["Aligned by the mean electrostatic potential, HSE06's valence-band top lies 0.45 eV below r²SCAN's, and its conduction-band bottom 0.22 eV above r²SCAN's, whose gap is 1.36 eV with the supercell's settings. Unless it is said below, a deep level stays put while those edges move, so its depth changes by that edge's shift.", "The level (0/−1) is shallow: no deeper state of its hole was found by a search that began in PBEsol, and a hydrogen-like model with a calculated band mass of 0.55 free-electron masses binds it by roughly 0.083 eV.", "At a charge of −1, it has 3 S at 2.40 Å and 1 Se at 2.52 Å, where Ga had 3 S at 2.29 Å and 1 Se at 2.40 Å.", "These energies put the crystal 3 meV per atom above its competing phases of other formulas, which is within the functional's error, so it is taken as level with them, which narrows the chemical potentials' range or fixes them.", "With the Fermi level at the valence-band top, the formation energy is 1.62 eV at a charge of +1. By these runs that charge is never stable, and in a larger cell the defect may not keep it.", "With the Fermi level less than 0.61 eV below the conduction-band bottom its energy is below zero, so it would form until it had pushed the Fermi level back."]}, "run_times": {"this_property": ["Our DFT code, r²SCAN single point (8 atoms, 60 k-points): 12 s on 4 vCPUs (AMD EPYC).", "Our DFT code, HSE06 single point with band energies (8 atoms, 100 k-points, bands at 3 k-points): 99 s on 16 vCPUs (AMD EPYC).", "Our DFT code, r²SCAN single point with band energies (8 atoms, 5×5×5 k-mesh, bands at 4 k-points): 16 s on 4 vCPUs (AMD EPYC).", "Our DFT code, r²SCAN DFPT Γ-point phonons, permittivity and Born charges with their ground state (8 atoms, 128 k-points, 726-point k-mesh for the density and further k-points of its own for the field's response): 2.3 min on 16 vCPUs (AMD EPYC).", "pydefect, finite-size charge corrections, 6 runs: 2 to 3 s each on 4 vCPUs, summing to 17 s.", "Its runs, timed or not, include those on the perfect crystal, and any on an element, but not those behind its hull of competing phases."]}}